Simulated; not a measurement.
{"formula": "C5H4N2O5Pb", "space_group": "P2_1/c", "property": "orbital make-up of the electronic states", "method": {"name": "r²SCAN+rVV10, with Löwdin's projections of the states", "program": "our DFT code", "known_error": "In our tests on 61 crystals, our DFT code and VASP agreed within 0.05 eV on a centre and 1 point on a share nine times in ten, but another choice of orbitals often changes a share by 10 to 60% of itself, and typically moves a centre by 0.1 eV, or by 0.3 for an early metal's d and 0.7 for a metal's p."}, "notes": ["Our DFT code projects the states on free atoms' orbitals, made orthogonal by Löwdin's method, and our own script averages over energy, so counts and shares are approximate.", "A shell's centre is the mean energy of the middle 80% of its filled states, over all its element's atoms, and its marks are the means around their 10% and 90% points. Its count includes its share of the bonds, so a formally empty shell has one too.", "Energies are from the valence-band top, and states are counted down to −12 eV, or −17 for Pb 6s. A shell may have gaps between its marks, so its centre is a mean and needn't be a level. Weight in a distant band can pull a mark far out, and the centre too.", "The shares of the highest filled and the lowest empty state are means over any states that are degenerate with them. Those within 0.3 eV can differ, since a flatter band nearby can outweigh that state.", "The rest of the states lies in shells that aren't named, such as most elements' outer s, or in no orbital, as between the atoms.", "These states are calculated without spin–orbit coupling, which would split Pb 6p.", "The remaining notes are on the crystal's structure and ground state.", "Another structure of this formula may hold other molecules, as an isomer does, and then isn't a form of the same compound.", "The gap in r²SCAN+rVV10 is typically 20 to 30% too narrow, by our tests."], "caution": "Some of these results are doubtful; see the notes after them.", "structure": {"cell": {"a": 6.99, "b": 16.444, "c": 6.324, "beta": 111.05}, "sites": [["Pb", "4e", 0.2238, 0.0694, 0.4686], ["C", "4e", 0.0791, 0.7486, 0.7792], ["C", "4e", 0.2373, 0.6126, 0.8464], ["C", "4e", 0.2535, 0.6299, 0.3346], ["C", "4e", 0.2556, 0.7013, 0.8458], ["C", "4e", 0.449, 0.7424, 0.9114], ["O", "4e", 0.0601, 0.5808, 0.7923], ["O", "4e", 0.2447, 0.0717, 0.0917], ["O", "4e", 0.2595, 0.5542, 0.3297], ["O", "4e", 0.3754, 0.2127, 0.526], ["O", "4e", 0.3946, 0.5674, 0.9037], ["N", "4e", 0.0723, 0.6707, 0.2719], ["N", "4e", 0.4324, 0.6738, 0.4019], ["H", "4e", 0.0693, 0.2188, 0.7739], ["H", "4e", 0.1151, 0.0824, 0.9623], ["H", "4e", 0.2867, 0.019, 0.0495], ["H", "4e", 0.4357, 0.1409, 0.072]], "relaxed_in": "r²SCAN+rVV10", "starting_structure": "a measured one from the Crystallography Open Database"}, "values": {"filled_shells": {"Pb 6s": {"electrons_per_atom": 1.9, "centre_eV": -5.18, "lower_mark_eV": -8.2, "upper_mark_eV": -0.6}, "Pb 6p": {"electrons_per_atom": 0.9, "centre_eV": -3.72, "lower_mark_eV": -7.4, "upper_mark_eV": -1.1}, "C 2p": {"electrons_per_atom": 2.2, "centre_eV": -5.89, "lower_mark_eV": -10.3, "upper_mark_eV": -1.4}, "O 2p": {"electrons_per_atom": 4.8, "centre_eV": -3.55, "lower_mark_eV": -7.6, "upper_mark_eV": -0.8}, "N 2p": {"electrons_per_atom": 3.8, "centre_eV": -5.17, "lower_mark_eV": -11.2, "upper_mark_eV": -0.9}, "H 1s": {"electrons_per_atom": 0.5, "centre_eV": -7.16, "lower_mark_eV": -10.5, "upper_mark_eV": -3.7}}, "shares_within_0.3_eV_of_the_valence_band_top_percent": {"O 2p": 38, "C 2p": 32, "N 2p": 22, "Pb 6s": 5, "the rest": 2}, "shares_within_0.3_eV_of_the_conduction_band_bottom_percent": {"C 2p": 62, "O 2p": 17, "N 2p": 13, "Pb 6p": 4, "H 1s": 1, "the rest": 4}, "shares_of_the_highest_filled_state_percent": {"O 2p": 40, "C 2p": 29, "N 2p": 23, "Pb 6s": 6, "the rest": 2}, "shares_of_the_lowest_empty_state_percent": {"C 2p": 59, "O 2p": 15, "N 2p": 14, "Pb 6p": 6, "H 1s": 1, "Pb 6s": 1, "the rest": 4}}, "ground_state": {"method": "r²SCAN+rVV10", "program": "our DFT code", "energy_above_hull_meV_per_atom": 95, "magnetic_order": "none"}, "notes_on_the_results": {"notes": ["What a shell has below the lowest energy that is counted, as in the 2s bands of N, O and F, is left out, so its count can be short. That limit may run through a band here, so the marks and centres of C 2p, N 2p and H 1s may depend on it.", "The remaining notes are on the crystal's structure and ground state.", "Another structure of this formula, a measured one (COD 2015677) in space group P2_1/c too but with its atoms arranged differently, lies 26 meV per atom above the crystal."]}, "run_times": {"this_property": ["Our DFT code, r²SCAN+rVV10 single point with density of states (68 atoms, 60 k-points, 360-point k-mesh for the density of states): 3.9 min on 16 vCPUs (AMD EPYC)."]}}